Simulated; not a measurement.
{"formula": "In2TiTa2S6", "space_group": "C2/m", "property": "electric field gradients and quadrupole couplings", "method": {"name": "r²SCAN", "program": "dft", "known_error": "In our tests on 74 crystals, 83 quadrupole couplings of various elements lay typically 10% from the measured ones, and within 25% four times in five, though small ones can be far off."}, "notes": ["The gradients are for atoms at rest. Vzz is the tensor's principal value of largest size. A coupling is the size of eQVzz/h, for the isotope's tabulated quadrupole moment Q (Stone, IAEA, INDC(NDS)-0833, 2021). A site's number counts its element's sites in the structure's order.", "Spin–orbit coupling is left out, which can move the gradients at and beside In and Ta. In our tests it moved some heavy elements' by next to nothing, and Bi's in Bi₂Se₃ by over half."], "caution": "Some of these results are doubtful; see the notes after them.", "values": {"sites": {"In": {"Vzz_1e21_V_per_m2": -21.7, "asymmetry": 0.43, "Vzz_axis": "along a (towards a neighbouring In)", "isotope": "115In", "quadrupole_coupling_size_MHz": 406, "highest_NQR_line_MHz": 66.6}, "Ti": {"Vzz_1e21_V_per_m2": -2.22, "asymmetry": 0.89, "isotope": "49Ti", "quadrupole_coupling_size_MHz": 13.3, "highest_NQR_line_MHz": 2.6}, "Ta": {"Vzz_1e21_V_per_m2": 8.86, "asymmetry": 0.03, "isotope": "181Ta", "quadrupole_coupling_size_MHz": 679, "highest_NQR_line_MHz": 146}, "S1": {"Vzz_1e21_V_per_m2": 2.66, "asymmetry": 0.57, "isotope": "33S", "quadrupole_coupling_size_MHz": 4.47, "highest_NQR_line_MHz": 2.35}, "S2": {"Vzz_1e21_V_per_m2": 1.69, "asymmetry": 0.58, "isotope": "33S", "quadrupole_coupling_size_MHz": 2.84, "highest_NQR_line_MHz": 1.5}}}, "structure": {"cell": {"a": 5.947, "b": 10.275, "c": 8.339, "beta": 104.65}, "sites": [["In", "4g", 0, 0.2765, 0], ["Ti", "2c", 0, 0, 0.5], ["Ta", "4h", 0, 0.3591, 0.5], ["S", "4i", 0.3857, 0, 0.7001], ["S", "8j", 0.1044, 0.1688, 0.326]], "relaxed_in": "r²SCAN", "starting_structure": "a calculated one from the Alexandria database"}, "ground_state": {"method": "r²SCAN", "program": "dft", "energy_above_hull_meV_per_atom": 111, "magnetic_order": "none"}, "notes_on_the_results": {"notes": ["By Löwdin's projections, In's p orbital along the axis of Vzz holds 0.68 electrons, and the two across it 0.35 each on average. These counts move charge from anions to cations, so they compare only between sites with like neighbours, and to about 0.03 electron. In our tests such counts followed large changes of a gradient, but not always those of about 10%.", "At Ti, Ta, S1 and S2, a coarser mesh of k-points may change the gradient by up to a quarter, or by 0.04 × 10²¹ V/m² where it is small.", "Where the asymmetry is near 1, Vzz's sign and axis say little."]}, "run_times": {"this_property": ["r²SCAN single point with electric field gradients, 2 runs (11 atoms): 6 s (375 k-points) and 19 s (768 k-points) on 16 vCPUs.", "r²SCAN single point (11 atoms, 375 k-points): 8 s on 16 vCPUs (AMD EPYC).", "Together these used 8.8 vCPU-minutes."]}}